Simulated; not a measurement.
{"formula": "Ti4MoMn5", "space_group": "P4/mmm", "property": "electric field gradients and quadrupole couplings", "method": {"name": "r²SCAN", "program": "dft", "known_error": "In our tests on 74 crystals, none a known magnet or with a U, 83 quadrupole couplings lay typically 10% from the measured ones, but small ones can be far off, and in four salts with nearly degenerate d orbitals Fe's Mössbauer splittings were mostly 1.6 to 3 times too large."}, "notes": ["The gradients are for atoms at rest. Vzz is the tensor's principal value of largest size. A coupling is the size of eQVzz/h, for the isotope's tabulated quadrupole moment Q (Stone, IAEA, INDC(NDS)-0833, 2021). A site's number counts its element's sites in the structure's order.", "The gradients are those of the magnetic state, whose order, uneven filling of the orbitals or slight distortion can give a site a gradient or an asymmetry that the structure's symmetry forbids. Where it makes a site's atoms differ, the largest is given. An NQR line leaves out the hyperfine field of that order, which would split it.", "The remaining notes are on the crystal's structure and ground state.", "r²SCAN can give a metal moments that are too large, or that the real one lacks, and can choose the wrong order."], "caution": "Some of these results are doubtful; see the notes after them.", "structure": {"cell": {"a": 2.984, "c": 15.004}, "sites": [["Ti", "2g", 0, 0, 0.1975], ["Ti", "2g", 0, 0, 0.3959], ["Mo", "1a", 0, 0, 0], ["Mn", "1d", 0.5, 0.5, 0.5], ["Mn", "2h", 0.5, 0.5, 0.0961], ["Mn", "2h", 0.5, 0.5, 0.2984]], "relaxed_in": "r²SCAN", "starting_structure": "a calculated one from the Alexandria database"}, "values": {"sites": {"Ti1": {"Vzz_1e21_V_per_m2": -0.31, "asymmetry": 0.0, "isotope": "49Ti", "quadrupole_coupling_size_MHz": 1.84, "highest_NQR_line_MHz": 0.395}, "Ti2": {"Vzz_1e21_V_per_m2": 0.31, "asymmetry": 0.0, "isotope": "49Ti", "quadrupole_coupling_size_MHz": 1.88, "highest_NQR_line_MHz": 0.402}, "Mo": {"Vzz_1e21_V_per_m2": null}, "Mn1": {"Vzz_1e21_V_per_m2": -0.13, "asymmetry": 0.0, "Vzz_axis": "along c", "isotope": "55Mn", "quadrupole_coupling_size_MHz": 0.999, "highest_NQR_line_MHz": 0.3}, "Mn2": {"Vzz_1e21_V_per_m2": -0.77, "asymmetry": 0.0, "Vzz_axis": "along c", "isotope": "55Mn", "quadrupole_coupling_size_MHz": 6.15, "highest_NQR_line_MHz": 1.84}, "Mn3": {"Vzz_1e21_V_per_m2": 1.09, "asymmetry": 0.0, "Vzz_axis": "along c", "isotope": "55Mn", "quadrupole_coupling_size_MHz": 8.73, "highest_NQR_line_MHz": 2.62}}}, "ground_state": {"method": "r²SCAN", "program": "dft", "energy_above_hull_meV_per_atom": 58, "magnetic_order": "antiferromagnetic", "kind_of_order_is_decided_in_this_method": false}, "notes_on_the_results": {"notes": ["In 10²¹ V/m², Vzz comes out as +0.1 (asymmetry 0.00) at Mo. That isn't given as a value, since it changes much with the k-points.", "At Mn1, a coarser mesh of k-points changes the gradient by 14%.", "By Löwdin's projections, Mn1's d orbitals hold 5.90 electrons, and dxy + dx²−y² − (dxz + dyz)/2 − dz² is +0.01, with z along the axis of Vzz; Mn2's d orbitals hold 5.97 electrons, and dxy + dx²−y² − (dxz + dyz)/2 − dz² is −0.03, with z along the axis of Vzz; Mn3's d orbitals hold 5.98 electrons, and dxy + dx²−y² − (dxz + dyz)/2 − dz² is +0.01, with z along the axis of Vzz. These counts move charge from anions to cations, so they compare only between sites with like neighbours, and to about 0.03 electron. A positive imbalance makes Vzz more positive, but uneven p orbitals, which aren't counted, often outweigh it.", "At Ti1 and Ti2, a coarser mesh of k-points may change the gradient by up to a quarter, or by 0.04 × 10²¹ V/m² where it is small.", "The remaining notes are on the crystal's structure and ground state.", "The magnetic order is undecided, since the lowest states are too close to rank with confidence."]}, "run_times": {"this_property": ["r²SCAN single point with electric field gradients, 2 runs (20 atoms, spin-polarised): 1.7 min (324 k-points) and 3.2 min (900 k-points) on 16 vCPUs (AMD EPYC).", "r²SCAN single point (20 atoms, 392 k-points, spin-polarised): 1.9 min on 16 vCPUs (AMD EPYC).", "Together these used 1.8 vCPU-hours."]}}